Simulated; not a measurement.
{"material": "amorphous SiO₂/largely crystalline HfO₂ with an oxide layer of 75% Th and 25% Ge", "family": "dipole layers between amorphous silica and largely crystalline hafnia", "design": {"dopant": "Ge", "codopant": "Th", "share": 75}, "added_cations_1e14_per_cm2": {"Ge": 1.81, "Th": 5.44}, "method": "Learned potentials made this structure. NEP89 quenched the two films, and PET-MAD relaxed them, and then, with every mass set to 25 u, melted the middle of the stack at 5000 K, held it at 3200 K for 4.5 ps, cooled it to 1400 K in 9 ps and then to 100 K, and relaxed it. r²SCAN at 500 eV (PAW, Γ point, dipole correction) then relaxed it for up to 12 steps, towards 0.12 eV/Å. Atoms tagged 0 stayed where the potentials put them, and those tagged 2 moved as one body. The undoped stacks' and crystalline oxides' values were calculated beforehand in the DFT code, with the same PAW files. A threshold shift is the vacuum step of a blank, which is the same stack with a layer of HfO₂, less this stack's.", "check_against_measurements": "This method missed its check: for six elements, differences between mean shifts were 0.32 V off, where 0.25 was allowed and predicting no change gives 0.44. That supports a large change's direction, and not its size. The other quantities are unchecked. No measured shift was compared for Ge. No measured shift was compared for Th.", "limits": "There is no silicon channel, gate metal or fixed charge, and the layer was put at the interface by hand. The potentials have no explicit long-range electrostatics. PET-MAD's energies favour large dipoles more than r²SCAN's do, so it probably exaggerates differences between layers. The slab's free faces can set its gap. The melt's height is fixed by an assumed volume for each oxide, which the added thickness mostly repeats.", "note": "This is one small glass. Its step scatters from glass to glass by 0.6 to 1.2 V, depending on the layer, so only the mean of many is a prediction. A state's shares are as the DFT code divides it among the atoms, and another division would give other shares.", "zero_of_the_shifts": "The blank only adds HfO₂ to HfO₂, which should shift nothing, yet its vacuum step lies 0.26 ± 0.05 V from that of the stack with no layer, for an unknown cause. So the zero of these shifts is unsure by about that much, and those from the blank were mostly more negative than the measured ones.", "threshold_shift_of_all_cells_V": {"mean": -0.305, "standard_error": 0.062, "cells": 126, "mean_from_the_stack_with_no_layer": -0.036}, "r2SCAN": {"vacuum_step_hafnia_less_silica_eV": -0.686, "slab_gap_eV": 3.716, "highest_filled_state_shares": {"O": 0.96, "Si": 0.0, "Hf": 0.04, "Th": 0.0, "Ge": 0.0}, "lowest_empty_state_shares": {"O": 0.47, "Si": 0.0, "Hf": 0.5, "Th": 0.02, "Ge": 0.0}, "threshold_shift_V": -0.937, "largest_force_left_eV_per_angstrom": 0.119, "dopants": {"Ge": {"effective_coordination_number": 3.98, "oxygen_bond_angstrom": 1.754, "share_of_its_oxygens_on_Si": 0.12, "share_of_its_oxygens_on_Hf": 0.62}, "Th": {"effective_coordination_number": 5.61, "oxygen_bond_angstrom": 2.311, "share_of_its_oxygens_on_Si": 0.27, "share_of_its_oxygens_on_Hf": 0.58}}, "Si_O_Si_bridges": 43, "oxygens_on_one_Si": 10, "O_O_bonds": 0}, "structure_from_the_learned_potentials": {"cell_angstrom": [10.5, 10.5, 30.0], "elements": "O Si O Si O O O Si Si Si Si O O O O O O O Si O O O O O O O O Si Si O O O Si Si Si Si O O O O O Si O Si Si O O Si O O O Si Si Si O O Si O O O O O O O O O O Si Si O O Si O O O O Hf O Hf O Hf O O O O O O O Hf O O O O Hf O Hf Hf Hf Hf Hf O O O O O O O O Hf Hf O O O O O O O O Hf Hf O O Hf O Hf O O Hf O Hf O Hf O O Hf O Hf O Hf Hf O Hf O O O O O Th Ge Ge O O O O O O O Th Th Th O Th O O O Th O O", "tags": "111000110111011110001100110111010010110011110001111000000001000001000001122112111111121221121221221122221211112111222112122222222112112122121122111111111111111111111111", "positions_angstrom": [[2.331, 5.32, 13.933], [10.292, 6.479, 16.015], [6.162, 2.582, 9.829], [8.991, 2.382, 6.598], [5.299, 9.043, 7.497], [9.316, 6.219, 5.512], [2.479, 10.459, 13.58], [9.376, 1.606, 11.554], [4.609, 7.704, 8.08], [0.318, 4.363, 10.668], [5.113, 2.45, 11.083], [2.151, 0.144, 10.855], [9.418, 9.768, 7.86], [10.313, 2.826, 10.977], [7.023, 5.498, 10.085], [3.761, 8.799, 11.933], [4.297, 5.242, 9.751], [3.86, 3.095, 8.386], [1.38, 1.75, 6.957], [6.755, 5.609, 5.505], [0.458, 5.037, 12.129], [4.786, 7.882, 9.69], [10.026, 8.776, 5.511], [5.055, 3.831, 6.246], [5.308, 3.976, 11.751], [8.376, 1.245, 10.338], [8.08, 2.36, 7.952], [5.037, 8.108, 11.275], [0.752, 5.031, 13.726], [0.298, 3.682, 14.534], [10.437, 7.407, 7.71], [5.507, 1.311, 12.116], [5.292, 5.45, 6.178], [2.692, 6.386, 6.529], [2.793, 1.075, 9.699], [8.342, 5.941, 9.138], [5.338, 6.532, 11.824], [9.666, 5.286, 9.893], [0.071, 2.704, 6.871], [8.96, 0.892, 5.894], [1.774, 4.317, 9.88], [2.448, 9.706, 12.162], [10.316, 6.24, 14.372], [10.316, 9.095, 11.573], [9.948, 10.167, 6.362], [8.339, 5.241, 7.697], [8.464, 3.611, 5.679], [7.347, 1.652, 9.199], [9.173, 8.125, 12.133], [1.213, 8.674, 12.25], [8.522, 1.92, 12.895], [4.161, 2.634, 6.864], [5.199, 0.071, 8.012], [8.218, 5.172, 6.078], [0.951, 0.298, 6.359], [2.693, 2.35, 6.192], [10.4, 7.28, 6.079], [2.547, 5.174, 7.622], [3.906, 0.121, 8.991], [10.437, 8.766, 9.996], [8.208, 7.57, 8.979], [5.4, 6.366, 7.545], [3.919, 6.022, 5.495], [6.625, 0.3, 8.72], [1.715, 1.569, 8.521], [3.573, 2.214, 10.609], [4.995, 1.237, 6.886], [9.597, 8.398, 8.71], [3.162, 4.442, 8.95], [3.12, 7.67, 7.423], [1.366, 6.71, 5.678], [5.556, 5.28, 10.767], [6.395, 9.662, 18.459], [1.884, 9.725, 24.501], [1.885, 6.227, 24.505], [10.112, 0.184, 11.848], [1.296, 4.345, 19.684], [1.882, 2.724, 24.501], [4.493, 9.769, 17.356], [0.262, 6.105, 20.786], [6.182, 0.888, 19.991], [9.433, 9.367, 18.713], [1.205, 7.939, 18.841], [5.052, 1.346, 18.306], [5.86, 9.598, 20.855], [4.289, 4.477, 22.492], [2.853, 8.669, 16.68], [9.539, 4.483, 22.49], [3.035, 7.976, 24.077], [4.137, 6.054, 16.473], [8.072, 1.258, 19.786], [9.542, 7.975, 22.492], [7.891, 3.1, 17.051], [3.032, 0.975, 24.074], [6.81, 0.978, 22.688], [8.747, 5.275, 20.758], [0.449, 9.725, 22.972], [5.7, 6.227, 22.976], [2.736, 6.922, 17.826], [6.11, 7.898, 19.747], [9.536, 0.982, 22.489], [1.564, 4.477, 22.687], [9.575, 9.729, 24.44], [9.573, 2.73, 24.441], [6.304, 6.135, 14.86], [9.577, 6.227, 24.447], [4.366, 0.508, 15.615], [2.937, 5.567, 19.359], [10.161, 8.091, 20.113], [4.882, 4.386, 19.96], [6.814, 4.478, 22.686], [1.242, 6.222, 16.675], [5.582, 2.663, 20.794], [4.437, 7.991, 18.617], [4.285, 0.976, 22.491], [7.136, 6.226, 24.504], [4.326, 9.728, 24.449], [0.47, 1.28, 18.489], [5.899, 2.473, 16.764], [8.281, 0.977, 24.073], [0.283, 9.822, 20.877], [4.326, 6.224, 24.445], [8.285, 7.976, 24.075], [1.569, 7.976, 22.685], [3.032, 4.474, 24.075], [7.133, 2.729, 24.502], [6.816, 7.975, 22.687], [5.696, 2.728, 22.975], [7.135, 9.726, 24.502], [9.98, 1.063, 20.206], [9.588, 4.608, 19.1], [5.697, 9.726, 22.976], [5.699, 4.167, 18.058], [6.812, 6.746, 17.744], [0.446, 2.727, 22.972], [3.888, 3.093, 16.513], [8.283, 4.477, 24.075], [1.56, 0.976, 22.685], [7.771, 4.845, 17.976], [0.448, 6.228, 22.976], [6.898, 0.788, 16.158], [2.806, 2.15, 17.947], [4.291, 7.982, 22.494], [4.323, 2.726, 24.444], [5.479, 6.233, 20.705], [1.286, 3.603, 17.828], [9.827, 8.026, 16.242], [10.167, 2.703, 16.392], [2.974, 1.158, 14.746], [5.678, 6.868, 16.345], [3.244, 2.593, 13.841], [5.701, 8.587, 16.074], [8.234, 7.152, 20.101], [1.748, 1.353, 16.042], [6.34, 8.812, 11.906], [3.068, 3.133, 19.68], [5.985, 2.929, 14.793], [4.191, 4.428, 14.537], [0.914, 9.768, 17.287], [6.788, 0.919, 13.84], [9.194, 5.416, 16.584], [7.528, 7.498, 13.281], [2.859, 0.16, 18.269], [7.191, 4.514, 19.912], [9.648, 0.496, 16.241], [8.014, 9.439, 16.779], [0.354, 2.818, 20.806], [7.719, 9.308, 14.391]]}, "structure_after_r2SCAN": {"cell_angstrom": [10.5, 10.5, 30.0], "elements": "O Si O Si O O O Si Si Si Si O O O O O O O Si O O O O O O O O Si Si O O O Si Si Si Si O O O O O Si O Si Si O O Si O O O Si Si Si O O Si O O O O O O O O O O Si Si O O Si O O O O Hf O Hf O Hf O O O O O O O Hf O O O O Hf O Hf Hf Hf Hf Hf O O O O O O O O Hf Hf O O O O O O O O Hf Hf O O Hf O Hf O O Hf O Hf O Hf O O Hf O Hf O Hf Hf O Hf O O O O O Th Ge Ge O O O O O O O Th Th Th O Th O O O Th O O", "tags": "111000110111011110001100110111010010110011110001111000000001000001000001122112111111121221121221221122221211112111222112122222222112112122121122111111111111111111111111", "positions_angstrom": [[2.672, 5.511, 13.588], [10.766, 6.762, 15.838], [6.124, 2.614, 9.749], [8.991, 2.382, 6.598], [5.299, 9.043, 7.497], [9.316, 6.219, 5.512], [2.559, 10.602, 13.527], [9.443, 1.678, 11.485], [4.609, 7.704, 8.08], [0.348, 4.398, 10.613], [5.111, 2.467, 11.037], [2.171, 0.159, 10.838], [9.418, 9.768, 7.86], [10.394, 2.848, 10.861], [7.02, 5.51, 10.057], [3.767, 8.802, 11.951], [4.303, 5.244, 9.743], [3.86, 3.095, 8.386], [1.38, 1.75, 6.957], [6.755, 5.609, 5.505], [0.545, 5.121, 12.031], [4.771, 7.874, 9.689], [10.026, 8.776, 5.511], [5.055, 3.831, 6.246], [5.374, 3.987, 11.715], [8.348, 1.319, 10.348], [8.08, 2.36, 7.952], [5.032, 8.115, 11.269], [1.083, 5.233, 13.551], [0.707, 3.914, 14.429], [10.437, 7.407, 7.71], [5.556, 1.29, 11.99], [5.292, 5.45, 6.178], [2.692, 6.386, 6.529], [2.803, 1.095, 9.689], [8.342, 5.941, 9.138], [5.326, 6.539, 11.819], [9.67, 5.303, 9.868], [0.071, 2.704, 6.871], [8.96, 0.892, 5.894], [1.79, 4.33, 9.838], [2.483, 9.757, 12.158], [10.768, 6.495, 14.221], [10.359, 9.129, 11.524], [9.948, 10.167, 6.362], [8.339, 5.241, 7.697], [8.464, 3.611, 5.679], [7.325, 1.668, 9.19], [9.233, 8.108, 12.022], [1.224, 8.764, 12.296], [8.692, 2.111, 12.831], [4.161, 2.634, 6.864], [5.199, 0.071, 8.012], [8.218, 5.172, 6.078], [0.951, 0.298, 6.359], [2.693, 2.35, 6.192], [10.4, 7.28, 6.079], [2.547, 5.174, 7.622], [3.906, 0.121, 8.991], [10.508, 8.767, 9.952], [8.208, 7.57, 8.979], [5.4, 6.366, 7.545], [3.919, 6.022, 5.495], [6.625, 0.3, 8.72], [1.715, 1.569, 8.521], [3.56, 2.255, 10.594], [4.995, 1.237, 6.886], [9.597, 8.398, 8.71], [3.162, 4.442, 8.95], [3.12, 7.67, 7.423], [1.366, 6.71, 5.678], [5.566, 5.305, 10.745], [6.87, 9.915, 18.184], [2.525, 10.003, 24.212], [2.526, 6.505, 24.216], [10.111, 0.217, 11.752], [1.827, 4.62, 19.484], [2.523, 3.002, 24.212], [4.999, 10.011, 17.037], [0.81, 6.375, 20.503], [6.712, 1.165, 19.726], [9.952, 9.704, 18.518], [1.718, 8.243, 18.6], [5.53, 1.646, 18.094], [6.477, 9.872, 20.59], [4.93, 4.755, 22.202], [3.35, 8.895, 16.421], [10.179, 4.76, 22.201], [3.676, 8.253, 23.787], [4.518, 6.266, 16.272], [8.605, 1.536, 19.495], [10.183, 8.252, 22.203], [8.343, 3.391, 16.834], [3.672, 1.253, 23.784], [7.451, 1.255, 22.399], [9.277, 5.532, 20.512], [1.09, 10.003, 22.682], [6.34, 6.504, 22.686], [3.219, 7.186, 17.642], [6.632, 8.163, 19.483], [10.176, 1.259, 22.2], [2.205, 4.755, 22.398], [10.216, 10.007, 24.15], [10.214, 3.007, 24.152], [6.692, 6.175, 14.783], [10.218, 6.504, 24.158], [4.753, 0.629, 15.223], [3.473, 5.851, 19.175], [10.685, 8.375, 19.871], [5.382, 4.675, 19.78], [7.455, 4.756, 22.396], [1.703, 6.484, 16.514], [6.164, 2.938, 20.533], [4.964, 8.232, 18.324], [4.926, 1.254, 22.202], [7.777, 6.504, 24.215], [4.967, 10.006, 24.16], [1.082, 1.539, 18.278], [6.352, 2.822, 16.601], [8.922, 1.255, 23.784], [0.888, 10.091, 20.608], [4.967, 6.502, 24.155], [8.926, 8.254, 23.786], [2.21, 8.254, 22.396], [3.672, 4.752, 23.786], [7.774, 3.006, 24.213], [7.457, 8.253, 22.398], [6.336, 3.006, 22.686], [7.776, 10.003, 24.213], [10.516, 1.295, 19.952], [10.081, 4.792, 18.874], [6.338, 10.003, 22.687], [6.159, 4.511, 17.841], [7.273, 7.023, 17.556], [1.087, 3.005, 22.683], [4.324, 3.31, 16.332], [8.924, 4.755, 23.786], [2.201, 1.254, 22.395], [8.244, 5.134, 17.773], [1.089, 6.506, 22.686], [7.183, 1.022, 16.032], [3.294, 2.38, 17.809], [4.932, 8.26, 22.205], [4.964, 3.004, 24.154], [6.025, 6.531, 20.462], [1.826, 3.886, 17.65], [10.319, 8.318, 16.058], [10.637, 2.986, 16.309], [3.301, 1.336, 14.512], [6.082, 7.024, 16.218], [3.595, 2.758, 13.616], [6.186, 8.704, 15.731], [8.78, 7.407, 19.812], [2.207, 1.619, 15.883], [6.344, 8.848, 11.835], [3.604, 3.407, 19.513], [6.341, 3.181, 14.616], [4.5, 4.624, 14.355], [1.447, 10.023, 17.03], [6.91, 1.124, 13.729], [9.653, 5.737, 16.429], [7.61, 7.772, 13.313], [3.415, 0.366, 17.999], [7.691, 4.809, 19.699], [10.09, 0.793, 16.113], [8.507, 9.776, 16.567], [0.93, 3.048, 20.544], [8.108, 9.669, 14.203]]}, "run_times": ["melt and quench of 2 cells with the learned potential PET-MAD, 64 runs (168 atoms): 3,576 to 6,918 s each on 4 vCPUs (AMD EPYC, Intel Xeon).", "r²SCAN relaxation, 127 runs (168 atoms): 183 to 1,219 s each on 16 vCPUs (AMD EPYC, Intel Xeon).", "HSE06 single point, 4 runs (168 atoms): 518 to 1,259 s each on 16 vCPUs (AMD EPYC, Intel Xeon)."]}